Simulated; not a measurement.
{"formula": "Ba6Sb3O", "space_group": "Cmc2_1", "property": "relaxed structure and formation energy", "method": {"name": "r²SCAN+rVV10", "program": "dft", "known_error": "On compounds with a large volume per atom in our tests, it missed measured formation enthalpies by 0.06 eV per atom and volumes by 1.7% on average. Its competing phases and elements may have used any of our builds. Put on one zero, their energies agreed within 0.13 meV per atom in nine of ten, but about one magnetic run in fifty ended in another state."}, "notes": ["A learned potential took the relaxation's first steps, and DFT finished it. No distortion of lower symmetry was looked for, except any that an order of spins or orbitals brings, so the crystal may be unstable against one.", "The values with spin–orbit coupling rest on a further run, with no atom moved and the spins started along c. All the others leave it out.", "The hull is built from a list of measured and predicted phases of these elements, in the same method. Most of those were relaxed by a learned potential and then loosely by DFT, which in a few left the potential's cell as it was.", "The states at the Fermi level are averaged over about 0.1 eV.", "A label such as Ba1 counts that element's sites, in the structure's order.", "The formation energy is relative to bcc Ba, rhombohedral Sb and O₂ molecules.", "Our list of phases has no other structure of this formula, so none was compared.", "r²SCAN+rVV10 can give a metal moments that are too large, or that the real one lacks, and can choose the wrong order."], "caution": "Some of these results are doubtful; see the notes after them.", "values": {"formation_energy_eV_per_atom": -1.488, "energy_above_hull_meV_per_atom": 118, "cohesive_energy_eV_per_atom": 3.95, "band_gap_eV": 0.0, "states_at_fermi_level_per_eV_per_atom": 0.25, "unenhanced_sommerfeld_coefficient_mJ_per_K2_per_mol_of_atoms": 0.59, "density_g_per_cm3": 4.58, "volume_Å3_per_atom": 43.73, "magnetic_order": "ferromagnetic", "kind_of_order_is_decided_in_this_method": false, "net_moment_μB_per_formula_unit": 0.88, "formation_energy_with_spin_orbit_eV_per_atom": -1.491, "band_gap_with_spin_orbit_eV": 0.0, "states_at_fermi_level_with_spin_orbit_per_eV_per_atom": 0.25, "dimensions_of_bonding": 3, "is_polar": true, "nearest_neighbours_Å": {"Ba–O": 2.5, "Ba–Sb": 3.42}, "neighbours": {"Ba1": "1 O at 2.50 Å and 4 Sb (2 at 3.65 and 2 at 3.72 Å)", "Ba2": "1 O at 2.58 Å and 3 Sb (2 at 3.49 and 1 at 3.50 Å) [BaOSb₃, with angles of 87, 94, 115 and 139°]", "Ba3": "1 O at 2.54 Å, 3 Sb (1 at 3.49 and 2 at 3.57 Å) and 4 Ba at 3.91 to 4.29 Å", "Ba4": "4 Sb at 3.42 to 3.54 Å and 4 Ba (2 at 4.00, 1 at 4.08 and 1 at 4.29 Å)", "Sb1": "7 Ba (4 at 3.49, 1 at 3.50 and 2 at 3.54 Å)", "Sb2": "7 Ba at 3.42 to 3.72 Å", "O": "4 Ba (1 at 2.50, 2 at 2.54 and 1 at 2.58 Å) [OBa₄ tetrahedron, angles 101 to 124°]"}, "lowest_mixture_of_other_formulas": [{"formula": "Ba4Sb2O", "space_group": "I4mm", "share_of_atoms": 0.7, "formation_energy_eV_per_atom": -1.814, "structure_is_by_analogy": true}, {"formula": "Ba5Sb3", "space_group": "P6_3/mcm", "share_of_atoms": 0.267, "formation_energy_eV_per_atom": -1.262, "structure_is_from": "the Materials Project"}, {"formula": "Ba", "share_of_atoms": 0.033}], "energy_above_that_mixture_meV_per_atom": 118}, "structure": {"cell": {"a": 13.337, "b": 16.524, "c": 7.938}, "sites": [["Ba", "4a", 0, 0.0457, 0], ["Ba", "4a", 0, 0.2121, 0.4451], ["Ba", "8b", 0.1464, 0.2573, 0.9882], ["Ba", "8b", 0.1529, 0.4841, 0.4431], ["Sb", "4a", 0, 0.3772, 0.7219], ["Sb", "8b", 0.1792, 0.1049, 0.6746], ["O", "4a", 0, 0.1843, 0.1249]], "relaxed_in": "r²SCAN+rVV10", "before_relaxation": {"source": "a calculated one from the Alexandria database", "space_group": "Cmc2_1", "cell": {"a": 13.474, "b": 16.777, "c": 8.043}, "sites": [["Ba", "4a", 0, 0.0495, 0], ["Ba", "4a", 0, 0.2135, 0.4428], ["Ba", "8b", 0.1477, 0.2598, 0.9779], ["Ba", "8b", 0.1575, 0.4836, 0.4409], ["Sb", "4a", 0, 0.3809, 0.7184], ["Sb", "8b", 0.1782, 0.1057, 0.6725], ["O", "4a", 0, 0.1903, 0.1212]]}}, "notes_on_the_results": {"notes": ["The magnetic order is undecided, since a rougher run with opposed spins, which are slight within the atomic spheres, ended near or below parallel spins and wasn't followed up.", "It has no gap, as the valence and conduction bands overlap, by at least 0.36 eV.", "With spin–orbit coupling it has no gap, as the valence and conduction bands, of both spins together, overlap by at least 0.36 eV. Without it there is none, as they overlap by at least 0.36 eV. The two overlaps come from different k-points, so a change in them needn't all be the coupling's."]}, "run_times": {"relaxation_and_ground_state": ["The learned potential PET-MAD, first guess at the structure, which DFT may not use (20 atoms): 15 s on 4 vCPUs (AMD EPYC).", "r²SCAN+rVV10 single point, 11 runs: from 15 s (20 atoms, 54 k-points, light settings) to 75 s (20 atoms, 54 k-points, spin-polarised, light settings) on 16 vCPUs (AMD EPYC), summing to 7.4 min.", "r²SCAN+rVV10 relaxation, 4 runs (20 atoms): from 49 s (120 k-points, 2 steps) to 2.5 min (54 k-points, spin-polarised, 9 steps) on 16 vCPUs (AMD EPYC), summing to 5.2 min.", "r²SCAN+rVV10 single point with band energies, 5 runs (20 atoms, 120 k-points, spin-polarised): from 66 s (bands at 10 k-points) to 2.5 min (bands at 76 k-points) on 16 vCPUs (AMD EPYC), summing to 8.5 min.", "r²SCAN+rVV10 single point with density of states (20 atoms, 36 k-points, 288-point k-mesh for the density of states, spin-polarised): 80 s on 16 vCPUs (AMD EPYC).", "r²SCAN+rVV10+SOC single point with density of states (20 atoms, 36 k-points, 288-point k-mesh for the density of states): 3.3 min on 16 vCPUs (AMD EPYC).", "r²SCAN+rVV10+SOC single point with band energies (20 atoms, 36 k-points, bands at 16 k-points): 98 s on 16 vCPUs (AMD EPYC).", "Together these used 7.3 vCPU-hours."]}}